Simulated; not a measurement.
{"formula": "Ce2PdPtP2", "space_group": "P-6m2", "property": "magnetic ground state among collinear orders", "method": {"name": "r²SCAN", "program": "dft", "known_error": "On compounds of Ce, Yb and the actinides in our tests, it told rightly whether a magnet has a net moment or is an antiferromagnet in 29 of 41, and gave moments to 30 of 43 that have no magnetic order. Its competing phases and elements may have used any of our builds. Put on one zero, their energies agreed within 0.13 meV per atom in nine of ten, but about one magnetic run in fifty ended in another state."}, "notes": ["The moments are spins alone, and a site's is that within a sphere whose radius is about 0.4 of its atom's shortest bond.", "The values with spin–orbit coupling rest on a further run, with no atom moved and the spins started along c. All the others leave it out. A small change in Ce's spin doesn't show that the coupling matters little.", "The polarisation is averaged over about 0.1 eV.", "r²SCAN leaves the 4f electron of trivalent Ce at the Fermi level, which can make an insulator a metal. A partly filled 4f shell has several states in r²SCAN, and a calculation can end in one that is up to 0.1 eV per atom above the lowest.", "r²SCAN can give a metal moments that are too large, or that the real one lacks, and can choose the wrong order.", "The moment on Ce is the spin alone, without the orbital moment, which opposes the spin and is usually larger."], "caution": "Some of these results are doubtful; see the notes after them.", "values": {"magnetic_order": "ferromagnetic", "kind_of_order_is_decided_in_this_method": false, "net_moment_μB_per_formula_unit": 2.02, "magnetisation_T": 0.19, "site_moments_μB": {"Ce": 0.97, "Pd": -0.03, "Pt": -0.03}, "spin_polarisation_at_fermi_level_percent": 63, "with_spin_orbit": {"sizes_of_spin_moments_μB": {"Ce": 0.95}, "net_spin_moment_μB_per_formula_unit": 2.03}, "without_it_on_the_same_k_points": {"sizes_of_spin_moments_μB": {"Ce": 0.98}, "net_spin_moment_μB_per_formula_unit": 2.06}, "list_of_orders": [{"order": "parallel spins", "energy_meV_per_magnetic_atom": 0}, {"order": "spins opposed in none of the Ce–Ce pairs at 3.99 Å, 2/3 at 4.21 Å and 2/3 at 7.30 Å", "energy_meV_per_magnetic_atom": 3.0}, {"order": "spins opposed in half of the Ce–Ce pairs at 3.99 Å, 2/3 at 4.21 Å and 2/3 at 7.30 Å", "energy_meV_per_magnetic_atom": 5.0}, {"order": "spins opposed in half of the Ce–Ce pairs at 3.99 Å, 2/3 at 4.21 Å and 1/3 at 7.30 Å", "energy_meV_per_magnetic_atom": 5.1}, {"order": "spins opposed in all of the Ce–Ce pairs at 3.99 Å, 2/3 at 4.21 Å and 2/3 at 7.30 Å", "energy_meV_per_magnetic_atom": 18.0}]}, "structure": {"cell": {"a": 4.217, "c": 7.968}, "sites": [["Ce", "2g", 0, 0, 0.2496], ["Pd", "1c", "1/3", "2/3", 0], ["Pt", "1f", "2/3", "1/3", 0.5], ["P", "1d", "1/3", "2/3", 0.5], ["P", "1e", "2/3", "1/3", 0]], "relaxed_in": "r²SCAN", "starting_structure": "a calculated one from the Open Quantum Materials Database"}, "ground_state": {"method": "r²SCAN", "program": "dft", "energy_above_hull_meV_per_atom": 1}, "notes_on_the_results": {"notes": ["By their coarse meshes of k-points, the list's energies can be several meV off.", "The magnetic order is undecided, since the lowest states are too close to rank with confidence. One of them has opposed spins and no net moment, and the values are for another.", "This is the lowest state found from ten collinear starts. The list's distances and energies, per Ce, are from rougher runs with fewer k-points, on the structure relaxed from parallel spins. With the full k-points, and relaxed only where that promised a gain, the best other state lies 2.7 meV per Ce higher. The list leaves out further states, from +17.0 up."]}}